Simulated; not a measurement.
{"material": "amorphous SiO₂/largely crystalline HfO₂ with an oxide layer of Ti, at 10.9×10¹⁴ cations/cm²", "family": "thinner and thicker dipole layers between amorphous silica and largely crystalline hafnia", "design": {"dopant": "Ti", "codopant": null, "share": 50, "cations": 12}, "added_cations_1e14_per_cm2": {"Ti": 10.88}, "method": "Learned potentials made this structure. NEP89 quenched the two films, and PET-MAD relaxed them, and then, with every mass set to 25 u, melted the middle of the stack at 5000 K, held it at 3200 K for 4.5 ps, cooled it to 1400 K in 9 ps and then to 100 K, and relaxed it. r²SCAN at 500 eV (PAW, Γ point, dipole correction) then relaxed it for up to 12 steps, towards 0.12 eV/Å. Atoms tagged 0 stayed where the potentials put them, and those tagged 2 moved as one body. The undoped stacks' and crystalline oxides' values were calculated beforehand in the DFT code, with the same PAW files. A threshold shift is the vacuum step of a blank, which is the same stack with a layer of HfO₂, less this stack's. The blank's layer has as many cations as this one. What HSE06 adds to the blank is taken from a blank with eight. No cell was tested for whether bonds still join the silica to the hafnia.", "check_against_measurements": "At this dose the method failed its check. With La, Al and Y, mean shifts from the blank were 0.37 V off, where predicting no shift gives 0.29, though the three came out in the measured order. From the stack with no layer, which wasn't the check's zero, they were 0.20 V off. The measured values were interpolated or scaled from other doses, and the other elements and quantities are unchecked at this one. Measured with Ti alone, in other stacks: about +0.25 V for 1 nm of its oxide (Maeng et al., Applied Physics Letters 96, 082905, 2010).", "limits": "There is no silicon channel, gate metal or fixed charge, and the layer was put at the interface by hand. The potentials have no explicit long-range electrostatics. PET-MAD's energies favour large dipoles more than r²SCAN's do, so it probably exaggerates differences between layers. The slab's free faces can set its gap. The melt's height is fixed by an assumed volume for each oxide, which the added thickness mostly repeats.", "note": "This is one small glass. Its step scatters from glass to glass by 0.6 to 1.2 V, depending on the layer, so only the mean of many is a prediction. A state's shares are as the DFT code divides it among the atoms, and another division would give other shares.", "zero_of_the_shifts": "The blank only adds HfO₂ to HfO₂, which should shift nothing, yet its vacuum step lies 0.41 ± 0.05 V from that of the stack with no layer, for an unknown cause. So the zero of these shifts is unsure by about that much, and those from the blank were mostly more negative than the measured ones. This layer's mean shift is negative from the blank and positive from the stack with no layer, so the calculation doesn't show which way it moves a threshold.", "threshold_shift_of_all_cells_V": {"mean": -0.198, "standard_error": 0.073, "cells": 126, "mean_from_the_stack_with_no_layer": 0.211}, "r2SCAN": {"vacuum_step_hafnia_less_silica_eV": -2.108, "slab_gap_eV": 3.129, "highest_filled_state_shares": {"O": 0.96, "Si": 0.03, "Hf": 0.0, "Ti": 0.01}, "lowest_empty_state_shares": {"O": 0.2, "Si": 0.0, "Hf": 0.03, "Ti": 0.77}, "threshold_shift_V": 1.011, "largest_force_left_eV_per_angstrom": 0.09, "dopants": {"Ti": {"effective_coordination_number": 4.77, "oxygen_bond_angstrom": 1.891, "share_of_its_oxygens_on_Si": 0.32, "share_of_its_oxygens_on_Hf": 0.56}}, "Si_O_Si_bridges": 41, "oxygens_on_one_Si": 15, "O_O_bonds": 0}, "structure_from_the_learned_potentials": {"cell_angstrom": [10.5, 10.5, 31.0], "elements": "O O Si O Si Si Si O O O O Si O O O O O O O Si O Si O Si O Si Si O O Si O Si O O O O O Si O O Si O Si Si O O Si O O O O Si Si O O O Si O Si O O O O O O O O Si O Si Si O O O O O Hf O O Hf Hf Hf O O Hf O O O O O Hf O O Hf Hf Hf Hf O O O O O Hf O Hf O O O Hf O O O O O O O Hf Hf Hf Hf Hf O Hf Hf O O O O O O Hf O O Hf O O O Hf O O Hf O O O O O O O O Ti O Ti O Ti Ti O O O Ti Ti O O O O O Ti O O O O Ti O O Ti O Ti Ti O O Ti", "tags": "101011100100100101101010100100100100001110111010000001001110011101100010112121111111211222211212121111211221211222221111112121111111211112211111111111111111111111111111111111111111", "positions_angstrom": [[3.4, 1.37, 10.257], [4.858, 1.587, 7.876], [4.922, 6.799, 9.793], [4.294, 5.002, 6.955], [1.719, 9.012, 12.611], [3.296, 1.12, 11.84], [3.205, 6.487, 12.282], [9.667, 4.363, 6.359], [8.791, 8.791, 8.502], [2.654, 7.952, 11.84], [9.619, 6.216, 8.022], [8.195, 3.984, 6.98], [4.082, 6.004, 10.973], [8.882, 0.385, 5.408], [7.023, 5.058, 6.624], [9.34, 0.283, 10.032], [2.601, 3.229, 6.143], [7.897, 2.326, 10.871], [9.872, 1.264, 12.466], [2.325, 1.642, 6.244], [7.639, 7.535, 16.117], [7.65, 1.052, 6.254], [10.461, 6.028, 17.336], [9.894, 7.629, 8.759], [6.209, 8.496, 13.259], [5.708, 5.776, 7.212], [1.197, 8.036, 6.483], [9.962, 6.332, 12.66], [0.794, 8.129, 8.08], [0.125, 5.529, 6.929], [4.071, 6.749, 13.691], [8.999, 10.402, 8.508], [2.305, 1.253, 7.847], [8.143, 5.774, 14.505], [0.942, 1.291, 5.501], [7.701, 0.554, 7.806], [5.988, 5.991, 8.799], [3.509, 1.893, 8.754], [10.136, 2.886, 10.296], [5.839, 7.869, 10.622], [2.746, 2.974, 14.201], [0.524, 9.231, 5.63], [6.75, 7.68, 11.937], [0.614, 9.69, 18.375], [4.813, 0.68, 12.239], [8.339, 3.732, 8.577], [0.54, 5.176, 13.475], [3.242, 3.494, 8.763], [4.696, 9.592, 7.32], [5.389, 7.23, 6.55], [7.774, 2.646, 6.201], [4.857, 0.524, 6.618], [4.173, 8.086, 7.227], [8.321, 4.925, 10.979], [3.883, 7.493, 8.721], [3.593, 0.827, 5.635], [8.646, 3.616, 10.129], [0.269, 8.576, 17.235], [9.784, 7.637, 11.747], [1.544, 5.079, 7.589], [6.196, 0.616, 5.72], [0.163, 8.889, 12.25], [2.732, 2.389, 12.685], [10.248, 7.291, 10.264], [0.556, 6.672, 5.862], [8.257, 8.144, 11.67], [6.684, 6.184, 12.585], [10.387, 0.167, 5.988], [2.803, 8.039, 6.367], [2.924, 4.26, 7.358], [9.378, 1.585, 10.988], [10.269, 0.291, 7.598], [0.885, 4.707, 21.528], [8.584, 1.143, 22.824], [6.148, 4.535, 23.768], [1.808, 8.619, 14.215], [1.873, 6.281, 24.745], [5.045, 6.315, 22.485], [5.076, 2.763, 22.132], [1.776, 6.383, 20.999], [1.769, 2.25, 17.226], [6.376, 8.271, 17.689], [1.904, 5.565, 12.593], [8.61, 7.94, 22.773], [9.558, 1.032, 24.523], [7.048, 3.522, 13.558], [2.074, 9.588, 19.155], [6.146, 1.034, 23.776], [8.344, 2.782, 24.87], [3.203, 8.033, 24.707], [7.036, 6.287, 23.15], [0.157, 5.918, 14.952], [9.293, 6.186, 20.164], [1.873, 9.778, 24.749], [4.162, 8.088, 22.97], [7.037, 2.784, 23.151], [1.209, 2.832, 21.192], [8.342, 6.277, 24.866], [5.508, 1.354, 19.71], [7.964, 8.39, 18.773], [10.132, 9.746, 19.68], [0.588, 7.984, 21.254], [9.56, 4.533, 24.51], [4.913, 3.941, 18.674], [5.238, 6.67, 20.316], [3.199, 1.03, 24.696], [0.122, 2.775, 23.807], [3.66, 4.89, 20.823], [7.036, 9.784, 23.154], [7.436, 3.694, 18.945], [2.636, 6.25, 22.919], [8.342, 9.778, 24.876], [0.121, 6.28, 23.81], [0.12, 9.778, 23.818], [6.146, 8.034, 23.777], [0.833, 4.528, 25.583], [4.16, 4.528, 22.873], [4.131, 1.005, 22.806], [4.224, 10.443, 19.195], [8.522, 4.487, 20.605], [8.652, 2.706, 17.299], [8.208, 4.885, 17.0], [9.558, 8.033, 24.519], [8.779, 8.087, 20.555], [3.201, 4.534, 24.695], [2.065, 2.896, 19.363], [5.11, 8.584, 19.314], [2.611, 9.71, 22.892], [7.83, 9.898, 21.216], [7.453, 2.477, 21.147], [6.3, 6.715, 14.605], [5.108, 9.791, 22.327], [0.833, 1.033, 25.592], [8.924, 1.006, 20.581], [6.426, 4.843, 20.922], [2.23, 5.975, 19.047], [8.504, 4.565, 22.702], [1.872, 2.78, 24.743], [0.832, 8.027, 25.59], [3.213, 0.619, 20.913], [1.525, 9.775, 21.129], [3.445, 7.744, 21.044], [9.834, 2.954, 20.417], [2.621, 2.759, 22.802], [5.402, 1.299, 14.942], [0.717, 0.467, 17.355], [9.899, 4.018, 13.169], [8.621, 1.278, 18.642], [0.097, 3.305, 17.129], [6.335, 4.642, 17.472], [8.806, 1.989, 15.462], [5.712, 10.411, 13.578], [10.22, 10.183, 14.837], [8.256, 4.765, 12.853], [9.028, 6.244, 16.122], [7.504, 0.227, 13.633], [6.9, 7.304, 21.157], [2.802, 9.46, 16.375], [5.909, 3.186, 14.902], [3.463, 7.881, 15.23], [0.438, 0.912, 21.404], [5.434, 10.105, 17.272], [5.941, 6.317, 18.385], [2.665, 4.107, 17.135], [2.236, 10.461, 12.2], [9.087, 0.904, 14.078], [3.471, 1.134, 17.717], [4.214, 3.602, 14.39], [2.541, 1.775, 15.353], [5.094, 7.651, 16.018], [5.935, 3.053, 20.094], [6.568, 2.904, 16.672], [2.46, 6.697, 16.117], [1.002, 9.458, 15.803], [5.803, 5.067, 15.728], [3.101, 4.412, 18.959], [1.279, 5.331, 16.407], [1.571, 4.072, 14.525], [4.329, 9.651, 14.57], [4.219, 0.328, 16.096]]}, "structure_after_r2SCAN": {"cell_angstrom": [10.5, 10.5, 31.0], "elements": "O O Si O Si Si Si O O O O Si O O O O O O O Si O Si O Si O Si Si O O Si O Si O O O O O Si O O Si O Si Si O O Si O O O O Si Si O O O Si O Si O O O O O O O O Si O Si Si O O O O O Hf O O Hf Hf Hf O O Hf O O O O O Hf O O Hf Hf Hf Hf O O O O O Hf O Hf O O O Hf O O O O O O O Hf Hf Hf Hf Hf O Hf Hf O O O O O O Hf O O Hf O O O Hf O O Hf O O O O O O O O Ti O Ti O Ti Ti O O O Ti Ti O O O O O Ti O O O O Ti O O Ti O Ti Ti O O Ti", "tags": "101011100100100101101010100100100100001110111010000001001110011101100010112121111111211222211212121111211221211222221111112121111111211112211111111111111111111111111111111111111111", "positions_angstrom": [[3.414, 1.382, 10.264], [4.858, 1.587, 7.876], [4.973, 6.847, 9.779], [4.294, 5.002, 6.955], [1.85, 9.104, 12.633], [3.399, 1.22, 11.86], [3.336, 6.605, 12.295], [9.667, 4.363, 6.359], [8.791, 8.791, 8.502], [2.803, 8.074, 11.842], [9.619, 6.216, 8.022], [8.195, 3.984, 6.98], [4.188, 6.076, 11.001], [8.882, 0.385, 5.408], [7.023, 5.058, 6.624], [9.338, 0.3, 10.034], [2.601, 3.229, 6.143], [7.974, 2.384, 10.916], [9.983, 1.317, 12.442], [2.325, 1.642, 6.244], [7.858, 7.674, 16.084], [7.65, 1.052, 6.254], [10.663, 6.139, 17.31], [9.894, 7.629, 8.759], [6.3, 8.6, 13.2], [5.708, 5.776, 7.212], [1.197, 8.036, 6.483], [10.072, 6.426, 12.66], [0.794, 8.129, 8.08], [0.125, 5.529, 6.929], [4.202, 6.872, 13.698], [8.999, 10.402, 8.508], [2.305, 1.253, 7.847], [8.315, 5.885, 14.488], [0.942, 1.291, 5.501], [7.701, 0.554, 7.806], [5.988, 5.991, 8.799], [3.509, 1.893, 8.754], [10.194, 2.894, 10.245], [5.937, 7.919, 10.571], [2.92, 3.102, 14.208], [0.524, 9.231, 5.63], [6.853, 7.77, 11.894], [0.879, 9.826, 18.403], [4.939, 0.813, 12.221], [8.339, 3.732, 8.577], [0.685, 5.292, 13.467], [3.242, 3.494, 8.763], [4.696, 9.592, 7.32], [5.389, 7.23, 6.55], [7.774, 2.646, 6.201], [4.857, 0.524, 6.618], [4.173, 8.086, 7.227], [8.452, 4.969, 10.967], [3.883, 7.493, 8.721], [3.593, 0.827, 5.635], [8.714, 3.641, 10.115], [0.531, 8.698, 17.284], [9.887, 7.726, 11.738], [1.544, 5.079, 7.589], [6.196, 0.616, 5.72], [0.303, 8.953, 12.244], [2.881, 2.513, 12.696], [10.3, 7.323, 10.258], [0.556, 6.672, 5.862], [8.363, 8.253, 11.666], [6.835, 6.288, 12.575], [10.387, 0.167, 5.988], [2.803, 8.039, 6.367], [2.924, 4.26, 7.358], [9.441, 1.61, 10.971], [10.269, 0.291, 7.598], [1.19, 4.87, 21.561], [8.859, 1.318, 22.828], [6.43, 4.698, 23.769], [1.97, 8.704, 14.23], [2.155, 6.445, 24.746], [5.333, 6.476, 22.485], [5.351, 2.926, 22.126], [2.061, 6.549, 21.014], [1.99, 2.388, 17.259], [6.618, 8.418, 17.668], [2.034, 5.691, 12.598], [8.883, 8.105, 22.777], [9.84, 1.196, 24.524], [7.208, 3.631, 13.562], [2.341, 9.733, 19.171], [6.428, 1.198, 23.776], [8.626, 2.946, 24.87], [3.484, 8.196, 24.707], [7.318, 6.45, 23.151], [0.342, 6.062, 14.93], [9.555, 6.346, 20.189], [2.155, 9.942, 24.749], [4.45, 8.248, 22.978], [7.318, 2.947, 23.151], [1.482, 2.995, 21.21], [8.624, 6.44, 24.866], [5.764, 1.51, 19.704], [8.208, 8.532, 18.762], [10.394, 9.897, 19.699], [0.881, 8.146, 21.288], [9.842, 4.696, 24.511], [5.154, 4.1, 18.687], [5.51, 6.835, 20.308], [3.48, 1.194, 24.697], [0.403, 2.938, 23.807], [3.936, 5.073, 20.822], [7.318, 9.948, 23.154], [7.687, 3.837, 18.928], [2.932, 6.417, 22.931], [8.623, 9.942, 24.876], [0.402, 6.444, 23.81], [0.402, 9.942, 23.819], [6.427, 8.198, 23.778], [1.115, 4.691, 25.583], [4.439, 4.7, 22.87], [4.416, 1.166, 22.815], [4.485, 10.59, 19.187], [8.778, 4.642, 20.589], [8.847, 2.822, 17.264], [8.417, 4.981, 16.952], [9.84, 8.196, 24.519], [9.032, 8.25, 20.54], [3.482, 4.698, 24.695], [2.313, 3.056, 19.373], [5.381, 8.73, 19.307], [2.906, 9.884, 22.906], [8.116, 10.065, 21.233], [7.714, 2.638, 21.143], [6.496, 6.839, 14.59], [5.395, 9.953, 22.336], [1.114, 1.196, 25.593], [9.209, 1.172, 20.587], [6.705, 4.998, 20.926], [2.491, 6.153, 19.057], [8.784, 4.724, 22.694], [2.154, 2.943, 24.744], [1.114, 8.19, 25.591], [3.501, 0.759, 20.918], [1.811, 9.934, 21.152], [3.727, 7.906, 21.052], [10.107, 3.121, 20.463], [2.905, 2.911, 22.809], [5.585, 1.427, 14.917], [0.968, 0.598, 17.386], [10.063, 4.115, 13.178], [8.896, 1.439, 18.653], [0.292, 3.388, 17.122], [6.56, 4.78, 17.457], [8.939, 2.118, 15.414], [5.861, 10.529, 13.541], [10.391, 10.288, 14.882], [8.419, 4.856, 12.833], [9.226, 6.361, 16.086], [7.669, 0.268, 13.67], [7.167, 7.467, 21.16], [3.012, 9.592, 16.369], [6.075, 3.315, 14.908], [3.67, 8.016, 15.228], [0.72, 1.07, 21.424], [5.648, 10.236, 17.247], [6.206, 6.468, 18.37], [2.867, 4.26, 17.14], [2.355, 10.577, 12.308], [9.245, 0.972, 14.083], [3.701, 1.271, 17.723], [4.38, 3.753, 14.387], [2.742, 1.916, 15.37], [5.31, 7.793, 16.005], [6.191, 3.206, 20.096], [6.721, 3.027, 16.687], [2.65, 6.854, 16.143], [1.207, 9.569, 15.82], [6.005, 5.201, 15.722], [3.337, 4.587, 18.943], [1.492, 5.471, 16.37], [1.744, 4.199, 14.539], [4.506, 9.791, 14.559], [4.418, 0.471, 16.088]]}, "run_times": ["melt and quench of 2 cells with the learned potential PET-MAD, 64 runs (180 atoms): 2,387 to 5,662 s each on 4 vCPUs (AMD EPYC, Intel Xeon).", "r²SCAN relaxation, 128 runs (180 atoms): 97 to 650 s each on 16 vCPUs (AMD EPYC, Intel Xeon).", "HSE06 single point, 4 runs (180 atoms): 464 to 600 s each on 16 vCPUs (AMD EPYC)."]}